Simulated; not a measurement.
{"formula": "Ta2Cr3Si", "space_group": "R-3m", "property": "orbital make-up of the electronic states", "method": {"name": "r²SCAN, with Löwdin's projections of the states", "program": "our DFT code", "known_error": "In our tests on 61 crystals, our DFT code and VASP agreed within 0.05 eV on a centre and 1 point on a share nine times in ten, but another choice of orbitals often changes a share by 10 to 60% of itself, and typically moves a centre by 0.1 eV, or by 0.3 for an early metal's d and 0.7 for a metal's p."}, "notes": ["Our DFT code projects the states on free atoms' orbitals, made orthogonal by Löwdin's method, and our own script averages over energy, so counts and shares are approximate.", "A shell's centre is the mean energy of the middle 80% of its filled states, over all its element's atoms, and its marks are the means around their 10% and 90% points. Its count includes its share of the bonds, so a formally empty shell has one too.", "Energies are from the Fermi level, and states are counted down to −17 eV. A shell may have gaps between its marks, so its centre is a mean and needn't be a level. Weight in a distant band can pull a mark far out, and the centre too.", "Densities of states are of both spins, and are converged to about 5%, except beside narrow peaks and in dips. Those at the Fermi level are averaged over about 0.1 eV, so beside a steep edge they take in its tail.", "The rest of the states lies in shells that aren't named, such as most elements' outer s, or in no orbital, as between the atoms. Most metals' empty p shells aren't projected on, so their neighbours' counts and shares take in part of that weight.", "These states are calculated without spin–orbit coupling, which would split Ta 5d.", "The remaining notes are on the crystal's structure and ground state.", "r²SCAN puts the magnetic metals Cr, Fe and Co too low in energy beside many of their compounds, so one that has been made can seem unstable, most of all where that element is among its competing phases."], "caution": "The crystal's structure or ground state is in some doubt; see the notes after the results.", "structure": {"cell": {"a": 4.819, "c": 12.162}, "sites": [["Ta", "6c", 0, 0, 0.3768], ["Cr", "9d", 0.5, 0, 0.5], ["Si", "3a", 0, 0, 0]], "relaxed_in": "r²SCAN", "starting_structure": "a calculated one from the Alexandria database"}, "values": {"filled_shells": {"Ta 5d": {"electrons_per_atom": 4.0, "centre_eV": -2.35, "lower_mark_eV": -5.0, "upper_mark_eV": -0.8}, "Cr 3d": {"electrons_per_atom": 5.2, "centre_eV": -2.13, "lower_mark_eV": -4.3, "upper_mark_eV": -0.8}, "Si 3p": {"electrons_per_atom": 2.9, "centre_eV": -4.32, "lower_mark_eV": -6.2, "upper_mark_eV": -1.9}}, "states_at_the_fermi_level_per_eV_per_atom": 0.33, "mean_states_per_eV_per_atom_in_ranges_from_the_fermi_level": {"−1.5 to 0 eV": 0.98, "−0.3 to 0 eV": 0.34, "0 to 0.3 eV": 0.52, "0 to 1.5 eV": 1.08}, "shares_at_the_fermi_level_percent": {"Cr 3d": 52, "Ta 5d": 30, "Si 3p": 4, "the rest": 14}, "states_at_the_fermi_level_per_eV_per_atom_of_its_element": {"Ta 5d": 0.29, "Cr 3d": 0.34, "Si 3p": 0.086}}, "ground_state": {"method": "r²SCAN", "program": "our DFT code", "energy_above_hull_meV_per_atom": 41, "magnetic_order": "none"}, "notes_on_the_results": {"notes": ["Within 1.5 eV of the Fermi level the density of states, per eV and atom and averaged over about 0.1 eV, is highest (1.81) at +1.10 eV. Within 1.5 eV of the Fermi level it is lowest (0.28) at −0.05 eV.", "The remaining notes are on the crystal's structure and ground state.", "Another structure of this formula, one from the Materials Project in space group P6_3/mmc, lies 19 meV per atom below the crystal."]}, "run_times": {"this_property": ["Our DFT code, r²SCAN single point with density of states (6 atoms, 9×9×9 k-mesh, 17×17×17 k-mesh for the density of states): 10 s on 16 vCPUs (AMD EPYC)."]}}